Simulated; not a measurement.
{"formula": "ZnIn2Se2S2", "space_group": "C2", "property": "large polarons", "method": {"name": "r²SCAN+rVV10, by Fröhlich's model and Feynman's solution of it, from the band masses, the Born charges and the vibrations at Γ, with the response to a field in r²SCAN", "program": "dft", "known_error": "In our tests on six simple semiconductors and halides, the electrons' coupling lay within 20% of the value that follows from measurements in five (listed by Devreese, arXiv:cond-mat/0004497) and was half of it in CuCl (whose measured phonon we took from memory), and holes, edges of d or f bands and compounds of Pb, Bi or Po weren't tested."}, "notes": ["Spin–orbit coupling is left out. Where an edge is made of the levels of In or Se, other than s levels, it can change that carrier's mass severalfold, and the other values change with the mass.", "Masses are in electron masses, at the polar phonons' energy from each band edge, and α is the Fröhlich coupling. The model leaves out short-range forces, which can trap a carrier whatever its α.", "The remaining notes are on the crystal's structure and ground state.", "The gap in r²SCAN+rVV10 is typically 20 to 30% too narrow, by our tests."], "structure": {"cell": {"a": 7.849, "b": 11.291, "c": 5.585, "beta": 134.44}, "sites": [["Zn", "2a", 0, 0, 0], ["In", "2a", 0, 0.503, 0], ["In", "2b", 0, 0.7586, 0.5], ["Se", "4c", 0.2104, 0.1372, 0.477], ["S", "4c", 0.2469, 0.3772, 0.9741]], "relaxed_in": "r²SCAN+rVV10", "starting_structure": "a calculated one from the Open Quantum Materials Database"}, "values": {"electron_frohlich_coupling": 0.508, "electron_polaron_binding_meV": 15, "electron_polaron_mass_m_e": 0.19, "hole_frohlich_coupling": 0.951, "hole_polaron_binding_meV": 29, "hole_polaron_mass_m_e": 0.57, "mean_longitudinal_polar_phonon_meV": 30}, "ground_state": {"method": "r²SCAN+rVV10", "program": "dft", "energy_above_hull_meV_per_atom": 20, "magnetic_order": "none"}, "notes_on_the_results": {"notes": ["ε∞ is 6.24 and ε₀ is 9.60, and 1/ε∞ − 1/ε₀, as a mean over directions, is 0.0560. The longitudinal polar modes that screen most lie between 14 and 41 meV.", "Electrons, at Γ: the conductivity mass is 0.18, and α uses ⟨√m⟩² = 0.18. Summed over the polar modes, α is 0.51, and with a mean phonon of 30 meV the length √(ħ/2mω) is 26.8 Å. The polaron is bound by 15.5 meV, and its mass is 0.19.", "Holes, at Γ: the conductivity mass is 0.45, and α uses ⟨√m⟩² = 0.59. Summed over the polar modes, α is 0.95, and with a mean phonon of 30 meV the length √(ħ/2mω) is 14.7 Å. The polaron is bound by 28.8 meV, and its mass is 0.57. With the band's anisotropy, the coupling adds to the polaron's mass, to first order, as α = 1.39 would in a round band. By direction and band, the masses run from about 0.14 to 4.8 or more, so one mass stands for them only roughly.", "Each band within 0.12 eV of an edge is calculated out to 0.4 Å⁻¹ from it, and interpolated smoothly between the calculated directions. The conductivity mass is from the carriers' mean squared speed in those bands, by Boltzmann's weights. Their kT is set to two fifths of the phonons' energy, so that a parabolic band's current would be carried at that energy.", "For the coupling and the range of masses, a band is taken as a parabola in each direction, which understates α and the polaron's mass where it flattens further out. Where it doesn't reach the phonons' energy, the parabola is fitted where it comes nearest to that, and is rough. In the coupling, a split-off band counts by its Boltzmann factor at 300 K, or is left out if it's over 0.04 eV away and flat in some direction. A polaron's mass is the conductivity mass times the factor that Feynman's whole solution gives for the ellipsoid that best fits its band."]}, "run_times": {"this_property": ["r²SCAN+rVV10 finite-difference Γ-point phonons with their ground state (7 atoms, 90 k-points): 71 s on 16 vCPUs (AMD EPYC).", "r²SCAN DFPT permittivity and Born charges with their ground state (7 atoms, 90 k-points, 320-point k-mesh for the density and further k-points of its own for the field's response): 72 s on 16 vCPUs (AMD EPYC).", "r²SCAN+rVV10 single point with band energies (7 atoms, 48 k-points, bands at 105 k-points): 12 s on 4 vCPUs (AMD EPYC).", "r²SCAN+rVV10 single point with band energies (7 atoms, 48 k-points, bands at 169 k-points): 35 s on 4 vCPUs (Intel Xeon).", "Together these used 41 vCPU-minutes."]}}